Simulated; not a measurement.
{"conductor": "Rh (fcc)", "boundary": "Σ3 (112)[1-10] symmetric tilt boundary", "disorientation_deg": 60.0, "guest": "C", "series": ["The resistance that guests add to the Σ3 (112)[1-10] symmetric tilt boundary of Rh (fcc)", "The resistance that C adds to conductors' grain boundaries"], "method": "Landauer transmission at zero bias between two semi-infinite perfect crystals, from plane-wave PAW DFT in our DFT code, in r²SCAN, PBEsol and LAK (the meta-GGA of Lebeda, Aschebrock and Kümmel), all on one structure. The junction's potential comes from a slab of 63 atoms, with about 15 Å or more of each crystal, k-points that span 38 Å or more, a Gaussian smearing of 0.1 eV and no search for lower electronic states. Each crystal's potential comes from a bulk run of its own. The plane waves fade out smoothly around 450 eV in r²SCAN, 390 eV in PBEsol and 570 eV in LAK. The conductance per area, G, is averaged over the electrons' energies at 300 K, with the atoms at rest, and is summed over 851 inequivalent k-points in r²SCAN, which the program refined. With G₁ and G₂ the perfect crystals' ballistic conductances, the specific resistance is 1/G − (1/G₁ + 1/G₂)/2, a formula that takes the arriving electrons' directions to be randomised. 1 fΩ m² is 10⁻¹⁵ Ω m². Those sizes and methods are of the cell with 5.65 guests per nm². The clean boundary has the same cutoffs, in its own repeat.", "structure_found_by": "The clean boundary is flat, ordered and at 0 K. 2,551 trials on interatomic potentials, ranked by the learned potential PET-MAD, proposed its forms. r²SCAN relaxed the best in a periodic bicrystal, whose boundaries are about 13 Å apart, and this is the lowest that ended soundly, or the simplest that ties with it. It was then set between two perfect crystals at r²SCAN's lattice, which were held at the offset of that bicrystal's grains, and r²SCAN relaxed the 19 Å between them again, in a slab with about 7 Å or more of each. At 1.41 guests per nm², a learned potential proposed the guest's sites, r²SCAN relaxed 8 of them, and the lowest sound one was taken. Each denser cell starts from that site in a smaller repeat, with no new search, so it needn't be the lowest form at its coverage, and whether it would form wasn't calculated. Every cell was relaxed as a bicrystal with guests at one of its two boundaries, whose grains could part and slide, and then between perfect crystals as the clean one was. The guests are an ordered array, and not a random one. The dilute guest had no moment over 0.1 μB, so no cell has spin.", "tests": "On 15 ordered grain boundaries in 11 conductors, 25 Å of each crystal in the slab changed the resistance by at most 0.5%. Relaxing a region about 10 Å thicker around each of those boundaries changed its resistance by at most 2%. As a second code, SIESTA with TBtrans repeated 200 of our smaller ordered boundaries in PBEsol, on the same structures and by the same formula. Of those, 95 had a guest, and 183 were drawn at random. It gave no result on 2 more. Our DFT code's whole resistance differed from SIESTA's by a median 1.3%, and by at most 20%. In seven null tests, in which the guest was the host's own atom in a shaken supercell, the resistance came within 1.5% of the clean boundary's, and our margin for a real change is twice that. Without the refined run, what the guests add in the main method moved by a median 0.2% of the clean boundary's resistance, and by at most 3%, in 51 cells of 19 cases. A null test at copper's coherent twin was then 3.6% off, so without that run the margin is 7% at a boundary that reflects under a tenth.", "lab_check": "We found no usable measurement of what a known amount of an impurity adds to a boundary's resistance. On elemental metals' clean boundaries this method missed its lab check, as in earlier studies, since real polycrystals resisted up to several times as much.", "the_dilute_site": {"about": "In r²SCAN, PBEsol and RPBE, on r²SCAN's structures, scaled to each method's lattice, at a fixed length and at 0 K. A negative energy favours the boundary over the guest's lowest site in the bulk. In 20 tests, twice the area moved such an energy by about 0.04 eV on average (3 to 6% of the mean size), and by 0.2 eV at most. The lab check above isn't of these energies.", "sort": "an added atom", "distance_from_the_boundary's_plane_A": 0.38, "segregation_energy_eV": {"r²SCAN": -0.46, "PBEsol": -0.55, "RPBE": -0.34}}, "by_coverage": [{"guests_per_nm2": 1.41, "guests'_spacing_along_their_rows_and_between_those_A": [8.5, 8.3], "doubts": ["Some of these results are doubtful; see the notes after them."], "results": {"r²SCAN": {"specific_resistance_fOhm_m2": 0.369, "conductance_per_fOhm_m2": 1.248, "perfect_crystal's_ballistic_conductance_per_fOhm_m2": 2.31, "percent_of_channels_reflected": 46.0, "program's_estimate_of_the_k_sum's_error_in_the_conductance_percent": 0.7}, "PBEsol": {"specific_resistance_fOhm_m2": 0.383, "conductance_per_fOhm_m2": 1.222, "perfect_crystal's_ballistic_conductance_per_fOhm_m2": 2.29, "percent_of_channels_reflected": 46.7, "program's_estimate_of_the_k_sum's_error_in_the_conductance_percent": 0.7}, "LAK": {"specific_resistance_fOhm_m2": 0.353, "conductance_per_fOhm_m2": 1.279, "perfect_crystal's_ballistic_conductance_per_fOhm_m2": 2.33, "percent_of_channels_reflected": 45.2, "program's_estimate_of_the_k_sum's_error_in_the_conductance_percent": 0.8}}, "clean_boundary's_specific_resistance_fOhm_m2": {"r²SCAN": 0.368, "PBEsol": 0.385, "LAK": 0.347}, "added_resistance_fOhm_m2": {"r²SCAN": 0.002, "PBEsol": -0.003, "LAK": 0.006}, "added_as_percent_of_the_clean": {"r²SCAN": 0, "PBEsol": -1, "LAK": 2}, "agreement": "The change is within our margin of 3% in every method.", "in_r²SCAN": {"guest's_neighbours_within_1.25_times_its_shortest_bonds_A": {"Rh": [2.01, 2.05, 2.05, 2.06, 2.06, 2.51]}, "widening_over_the_clean_boundary_A": 0.05, "grains'_slide_from_the_start_A": 0.04, "largest_change_in_a_distance_under_3.5_A_from_the_start_A": 0.02, "guest's_Bader_charge_e": -0.56}, "notes_on_the_results": {"doubts": ["In r²SCAN and PBEsol and LAK this cell or the clean one lacks the second, refined self-consistent run, so their difference is less sure."]}}, {"guests_per_nm2": 2.83, "guests'_spacing_along_their_rows_and_between_those_A": [5.4, 6.6], "doubts": ["Some of these results are doubtful; see the notes after them."], "results": {"r²SCAN": {"specific_resistance_fOhm_m2": 0.38, "conductance_per_fOhm_m2": 1.23, "perfect_crystal's_ballistic_conductance_per_fOhm_m2": 2.31, "percent_of_channels_reflected": 46.8, "program's_estimate_of_the_k_sum's_error_in_the_conductance_percent": 0.8}, "PBEsol": {"specific_resistance_fOhm_m2": 0.39, "conductance_per_fOhm_m2": 1.211, "perfect_crystal's_ballistic_conductance_per_fOhm_m2": 2.3, "percent_of_channels_reflected": 47.3, "program's_estimate_of_the_k_sum's_error_in_the_conductance_percent": 0.8}, "LAK": {"specific_resistance_fOhm_m2": 0.37, "conductance_per_fOhm_m2": 1.25, "perfect_crystal's_ballistic_conductance_per_fOhm_m2": 2.33, "percent_of_channels_reflected": 46.3, "program's_estimate_of_the_k_sum's_error_in_the_conductance_percent": 0.8}}, "clean_boundary's_specific_resistance_fOhm_m2": {"r²SCAN": 0.368, "PBEsol": 0.385, "LAK": 0.347}, "added_resistance_fOhm_m2": {"r²SCAN": 0.013, "PBEsol": 0.005, "LAK": 0.023}, "added_as_percent_of_the_clean": {"r²SCAN": 4, "PBEsol": 1, "LAK": 7}, "agreement": "The change is within our margin of 3% in some of the methods.", "in_r²SCAN": {"guest's_neighbours_within_1.25_times_its_shortest_bonds_A": {"Rh": [2.01, 2.05, 2.05, 2.07, 2.07, 2.48]}, "widening_over_the_clean_boundary_A": 0.1, "grains'_slide_from_the_start_A": 0.12, "largest_change_in_a_distance_under_3.5_A_from_the_start_A": 0.13, "guest's_Bader_charge_e": -0.57}, "notes_on_the_results": {"doubts": ["In r²SCAN and PBEsol and LAK this cell or the clean one lacks the second, refined self-consistent run, so their difference is less sure."]}}, {"guests_per_nm2": 5.65, "guests'_spacing_along_their_rows_and_between_those_A": [2.7, 6.6], "doubts": ["Some of these results are doubtful; see the notes after them."], "results": {"r²SCAN": {"specific_resistance_fOhm_m2": 0.404, "conductance_per_fOhm_m2": 1.196, "perfect_crystal's_ballistic_conductance_per_fOhm_m2": 2.31, "percent_of_channels_reflected": 48.3, "program's_estimate_of_the_k_sum's_error_in_the_conductance_percent": 0.8}, "PBEsol": {"specific_resistance_fOhm_m2": 0.403, "conductance_per_fOhm_m2": 1.192, "perfect_crystal's_ballistic_conductance_per_fOhm_m2": 2.3, "percent_of_channels_reflected": 48.1, "program's_estimate_of_the_k_sum's_error_in_the_conductance_percent": 0.8}, "LAK": {"specific_resistance_fOhm_m2": 0.406, "conductance_per_fOhm_m2": 1.198, "perfect_crystal's_ballistic_conductance_per_fOhm_m2": 2.33, "percent_of_channels_reflected": 48.7, "program's_estimate_of_the_k_sum's_error_in_the_conductance_percent": 0.8}}, "clean_boundary's_specific_resistance_fOhm_m2": {"r²SCAN": 0.368, "PBEsol": 0.385, "LAK": 0.347}, "added_resistance_fOhm_m2": {"r²SCAN": 0.036, "PBEsol": 0.018, "LAK": 0.059}, "added_as_percent_of_the_clean": {"r²SCAN": 10, "PBEsol": 5, "LAK": 17}, "agreement": "All 3 methods with a value have it raise the resistance, by 5% to 17%.", "in_r²SCAN": {"guest's_neighbours_within_1.25_times_its_shortest_bonds_A": {"Rh": [2.0, 2.09, 2.09, 2.11, 2.11, 2.13]}, "widening_over_the_clean_boundary_A": 0.22, "grains'_slide_from_the_start_A": 0.45, "largest_change_in_a_distance_under_3.5_A_from_the_start_A": 0.37, "guest's_Bader_charge_e": -0.55}, "notes_on_the_results": {"doubts": ["From its start at the searched site the grains slid by 0.5 Å, and neighbours' distances changed by up to 0.4 Å. So the boundary has changed its form, and the added resistance includes that.", "The methods differ by more than twofold on what the guest adds, so its size is unsettled.", "In r²SCAN and PBEsol and LAK this cell or the clean one lacks the second, refined self-consistent run, so their difference is less sure."]}}], "the_boundary": {"about": "In r²SCAN, for the clean boundary in the periodic bicrystal. A bond joins atoms within 3.24 Å. An atom is disturbed if its neighbours lie, as a root mean square, over a tenth of the shortest bond from their places in either grain.", "lattice_constants_A": [3.801, 3.801, 3.801], "energy_J_m2": 0.969, "excess_volume_A3_per_A2": 0.21, "repeat's_area_A2": 17.7, "the_boundary's_plane_is": "a glide plane", "disturbed_atoms_per_nm2": 33.9, "net_bonds_missing_per_nm2": 22.6, "shortest_distances_A": {"bicrystal": {"Rh–Rh": 2.59}, "bulk": {"Rh–Rh": 2.69}}}, "structure_at_5.65_guests_per_nm2": {"guest's_place_among_the_atoms_between_counted_from_0": 12, "repeat_in_the_plane_A": [[2.6874, 0.0, 0.0], [0.0, 6.5829, 0.0]], "lower_crystal": {"fills_the_heights_below_A": 3.204, "vectors_A": [[-2.6874, 0.0, 0.0], [0.0, -6.5829, 0.0], [1.3437, -2.1943, 0.7758]], "atoms_A": [["Rh", 0.67, 3.843, 6.695]]}, "atoms_between_A": [["Rh", 0.67, 6.035, 3.611], ["Rh", 2.014, 3.837, 4.356], ["Rh", 0.67, 1.646, 5.148], ["Rh", 2.014, 6.042, 5.933], ["Rh", 0.67, 3.849, 6.674], ["Rh", 2.014, 1.648, 7.487], ["Rh", 0.67, 6.044, 8.264], ["Rh", 2.014, 3.855, 8.965], ["Rh", 0.67, 1.65, 9.81], ["Rh", 2.014, 6.122, 10.773], ["Rh", 0.67, 3.818, 11.233], ["Rh", 2.014, 1.796, 12.231], ["C", 0.67, 5.664, 12.304], ["Rh", 2.014, 4.462, 13.409], ["Rh", 0.67, 0.2, 13.966], ["Rh", 2.014, 2.294, 14.891], ["Rh", 0.67, 4.481, 15.701], ["Rh", 2.014, 0.097, 16.395], ["Rh", 0.67, 2.292, 17.207], ["Rh", 2.013, 4.495, 18.0], ["Rh", 0.67, 0.102, 18.74], ["Rh", 2.013, 2.291, 19.524], ["Rh", 0.67, 4.484, 20.317], ["Rh", 2.013, 0.098, 21.076], ["Rh", 0.67, 2.293, 21.851]], "upper_crystal": {"fills_the_heights_above_A": 22.247, "vectors_A": [[2.6874, 0.0, 0.0], [0.0, 6.5829, 0.0], [-1.3437, 2.1943, 0.7758]], "atoms_A": [["Rh", 2.013, 2.3, 19.532]]}}, "run_times": ["r²SCAN relaxation between two leads, in our DFT code, 2 runs (42 to 43 atoms): 49 to 167 s each on 16 vCPUs (AMD EPYC, Intel Xeon 6975P-C).", "r²SCAN relaxation of a bicrystal and its third vector, in our DFT code, 2 runs (128 to 129 atoms): 56 to 466 s each on 32 vCPUs (AMD EPYC 9755, Intel Xeon).", "r²SCAN relaxation between two leads, in our DFT code, 2 runs (85 to 169 atoms): 137 to 632 s each on 32 vCPUs (AMD EPYC, AMD EPYC 9755).", "r²SCAN transmission in our DFT code, 2 runs (125 to 249 atoms): 1,295 to 10,525 s each on 32 vCPUs (AMD EPYC).", "PBEsol transmission in our DFT code, 2 runs (125 to 249 atoms): 1,549 to 5,268 s each on 32 vCPUs (AMD EPYC, Intel Xeon).", "LAK transmission in our DFT code, in which at least one calculation stopped for want of memory (249 atoms): 2,030 s on 32 vCPUs (AMD EPYC 9755).", "LAK transmission in our DFT code (249 atoms): 346 s on one H100.", "r²SCAN transmission in our DFT code, 2 runs (62 to 63 atoms): 545 to 1,147 s each on 16 vCPUs (Intel Xeon, Intel Xeon 6975P-C).", "PBEsol transmission in our DFT code, 2 runs (62 to 63 atoms): 888 to 1,234 s each on 16 vCPUs (Intel Xeon 6975P-C, Intel Xeon Platinum 8488C).", "LAK transmission in our DFT code, 2 runs (62 to 63 atoms): 691 to 1,192 s each on 16 vCPUs (Intel Xeon 6975P-C).", "r²SCAN relaxation of a bicrystal and its third vector, in our DFT code, 4 runs (32 to 65 atoms): 22 to 192 s each on 16 vCPUs (Intel Xeon 6975P-C, Intel Xeon Platinum 8488C).", "LAK transmission in our DFT code (125 atoms): 2,834 s on 32 vCPUs (AMD EPYC 9755)."]}